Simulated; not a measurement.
{"step": "CH3C(CH2)OH* → CH3C(CH)OH* + H*", "face": "RuAl(100)", "about": "Part of a network of reactions for the thermal atomic layer deposition of RuAl on itself. The slab was cut from the crystal at rev-vdW-DF2's lattice (a = 2.993 Å), and is 8.8 Å thick, with its lowest 57% of atoms held and Al outermost. In rev-vdW-DF2 it had the lowest surface energy of 8 endings of 5 low-index faces that aren't polar, each in its smallest cell, at chemical potentials midway between those of the film's equilibria with its two neighbouring solids. In rev-vdW-DF2's tests of this slab with Cl, CO and an adatom, a finer k-mesh than the energies' moved an energy of adsorption by up to 0.02 eV (0.9%), a wider cell (where the site was the same) by 0.02 eV (0.9%), and more held layers by 0.02 eV (1.2%), where the percentages are of those energies' mean size.", "method": "Plane-wave PAW DFT in our DFT code. rev-vdW-DF2 made the structures and vibrations, from starts that learned potentials proposed, and r²SCAN+rVV10, optB88-vdW and RPBE are single points on those structures. optB88-vdW is close kin to rev-vdW-DF2, so their agreement shows little, and RPBE has no dispersion, so it binds large fragments too weakly. A star marks what is adsorbed. Each fragment is alone in its cell on a clean face, where a film that grows is crowded and rough. Energies are electronic, with no zero-point energy unless they say so. The slab is Al48Ru36, with its lowest 48 atoms held, in a cell of 1.07 nm² by 27.5 Å, with a dipole correction. Its k-mesh is 2×2 shifted for structures and 3×3 for energies, which are extrapolated from a Gaussian smearing of 0.2 eV. Each energy had a search for lower electronic states. rev-vdW-DF2's also tested for a magnet, and the other methods have spin only where it found one. Wavenumbers are with the slab held still, so by the reduced mass the stretch of a bond to one of its atoms is too low, by up to about half where that atom is much the lighter. Reactants and products are each at their lowest found, and apart, from runs that aren't among those timed here. Free molecules and solids were relaxed in rev-vdW-DF2 too, in cells and meshes of their own, and each method has one cutoff for them and the slab. Atoms count as bonded within 1.22 times the sum of their covalent radii plus 0.1 Å, and hollows of different stacking aren't told apart.", "search": "The learned potential PET-MAD began 18 scans and 40 guesses with the bonds half made, and refined the lowest, which it also tried at 24 other places. Another learned potential climbed from 32 copies of the lowest tops. DFT tried 2 of the lowest paths, and a lower one may exist. Moves between sites and conformers are taken to be faster than the step. One calculator jumped between all these structures, which is the likely cause of any warning on its trajectory's energy.", "known_errors": ["Against 15 barriers of small molecules on Ru, Rh, Ir and NiAl, derived from measurements (three are those of functionals that match molecular beams, one of them RPBE), the mean absolute error was 0.41 eV (46% of the mean size) in rev-vdW-DF2, 0.50 (55%) in r²SCAN+rVV10, 0.35 (39%) in optB88-vdW and 0.16 (18%) in RPBE. On average rev-vdW-DF2 put the 7 from the gas 0.56 eV (77%) too low, the 5 splittings on the surface 0.29 eV (31%) too low and the 3 recombinations 0.28 eV (22%) too high. In rev-vdW-DF2, 29 differences between them of over 0.2 eV (0.87 on average) were 58% off, and 86% had the right sign. So rev-vdW-DF2 missed our pass mark (0.2 eV and 25%, with differences under 50% off and 85% right in sign). RPBE met it. Trends between faces are barely tested. No measured case had a halogen, a precursor or a large ligand, or was on Mo or a silicide.", "A random 162 steps were searched again on PET-MAD alone, about three times as hard and from another seed. In rev-vdW-DF2 its top was over 0.1 eV lower (about 14% of a typical barrier) in 24, and that much higher in 11. Only 10 of the lower ones were converged saddles that lead to the products, and those were at most 0.5 eV lower.", "As a test of the program alone, VASP made r²SCAN+rVV10 single points on the same structures for 1099 steps of smaller fragments without spin. Its barriers differed from our DFT code's by a mean 0.004 eV (0.6% of their mean size), and by at most 0.03."], "outcome": "The top is a saddle that was converged on DFT's forces, with a negative curvature along its mode. DFT relaxations from its two sides gave the structures before and after it. Those could stop at 0.05 eV/Å, so either may be a shelf and no true minimum.", "top_above_the_reactants_eV": {"rev-vdW-DF2": 1.57, "r²SCAN+rVV10": 1.65, "optB88-vdW": 1.62, "RPBE": 1.44, "range": "0.21 eV, 13% of their mean size (0.08 eV without RPBE)"}, "top_above_the_free_molecule_eV": {"rev-vdW-DF2": 0.22, "r²SCAN+rVV10": 0.38, "optB88-vdW": 0.14, "RPBE": 0.91, "range": "0.77 eV, 187% of their mean size (0.24 eV without RPBE)", "signs": "agree"}, "reaction_energy_eV": {"rev-vdW-DF2": 0.38, "r²SCAN+rVV10": 0.4, "optB88-vdW": 0.33, "RPBE": 0.17, "range": "0.23 eV, 72% of their mean size (0.07 eV without RPBE)", "signs": "agree"}, "rates": {"about": "By transition-state theory, at kT/h over the highest in free energy of the top and the two sides, with no tunnelling, diffusion or count of equivalent paths. Where two fragments meet, a constant is per site, and is to be multiplied by both coverages. The adsorbate's atoms vibrate harmonically on a rigid slab, with imaginary modes and those under 50 cm⁻¹ raised to that, which understates the entropy of what is loosely bound.", "°C": [200, 300, 400], "forward": {"rev-vdW-DF2_zero_point_change_to_the_top_eV": -0.17, "rev-vdW-DF2_prefactor_over_the_top_at_300_°C_per_s": "5.7e+13", "log10_rate_constant_per_s": {"rev-vdW-DF2": [-1.3, 1.4, 3.3], "r²SCAN+rVV10": [-2.2, 0.7, 2.7], "optB88-vdW": [-1.8, 1.0, 3.0], "RPBE": [0.1, 2.5, 4.3], "range": [2.3, 1.8, 1.6], "range_without_RPBE": [0.9, 0.7, 0.6]}}, "backward": {"rev-vdW-DF2_zero_point_change_to_the_top_eV": -0.08, "rev-vdW-DF2_prefactor_over_the_top_at_300_°C_per_s": "6.4e+12", "log10_rate_constant_per_s": {"rev-vdW-DF2": [0.8, 3.0, 4.5], "r²SCAN+rVV10": [0.3, 2.5, 4.1], "optB88-vdW": [-0.1, 2.2, 3.8], "RPBE": [0.0, 2.3, 3.9], "range": [0.9, 0.8, 0.7], "range_without_RPBE": [0.9, 0.8, 0.7]}}, "from_the_gas": {"about": "Of an ideal gas that is trapped at every collision, and then either leaves or takes this step, on 15 sites a nm².", "collisions_per_site_and_s_at_10_Pa": [11000.0, 9600.0, 8900.0], "log10_chance_per_collision": {"rev-vdW-DF2": [-5.1, -4.9, -4.7], "r²SCAN+rVV10": [-6.8, -6.3, -5.8], "optB88-vdW": [-4.2, -4.2, -4.0], "RPBE": [-12.4, -10.9, -9.8], "range": [8.2, 6.7, 5.8], "range_without_RPBE": [2.6, 2.1, 1.8]}}}, "in_rev-vdW-DF2": {"apart": {"CH3C(CH2)OH*": "C to 1 Al (×2); O to 1 Al", "CH3C(CH)OH*": "C to 1 Al; O to 1 Al", "H*": "H to 1 Al"}, "along_the_path": {"before": {"eV_against_the_top_on_the_structures_mesh": -0.86, "parting_C1–H2_Å": 1.09, "bonded": "O to 1 Al"}, "top": {"eV_against_the_top_on_the_structures_mesh": 0.0, "parting_C1–H2_Å": 1.4, "bonded": "C to 1 Al; H to 1 Al; O to 1 Al"}, "after": {"eV_against_the_top_on_the_structures_mesh": -1.1, "parting_C1–H2_Å": 3.14, "bonded": "C to 1 Al; H to 1 Al; O to 1 Al"}}, "at_the_top": {"bonds_to_the_slab_Å": {"C1–Al(s)": [2.05], "H2–Al(s)": [1.95], "O9–Al(s)": [1.99]}, "own_bonds_Å": {"C1–H2": 1.4, "C1–C4": 1.38, "C4–C5": 1.49, "C4–O9": 1.46}, "bader_charge_e": -1.23, "bader_charges_e": {"C1": -0.54, "C4": 0.25, "C5": 0.04, "O9": -1.23}, "work_function_eV": {"clean": 3.36, "with_it": 3.17}, "largest_move_of_a_slab_atom_Å": 0.2, "wavenumbers_cm-1": "1043i 57 109 121 174 216 220 260 322 393 497 569 653 752 925 963 988 1011 1105 1168 1189 1356 1415 1419 1500 2834 2906 2983 3030 3600", "structure_Å": "C1 0.00 0.00 2.16; H2 -1.09 0.79 1.75; H3 0.49 0.72 2.84; C4 -0.36 -1.14 2.85; C5 -0.60 -1.34 4.30; H6 -0.05 -0.59 4.88; H7 -0.28 -2.34 4.65; H8 -1.68 -1.24 4.56; O9 -1.00 -2.20 2.07; H10 -1.04 -3.02 2.59; Al(s) 0.56 -0.01 0.19; Al(s) -1.87 1.59 0.16; Al(s) -1.06 -2.44 0.10"}}, "notes": ["No barrier was sought between the gas and its adsorbed state."], "run_times": ["a search for a fragment's poses with the learned potential PET-MAD (94 atoms): 979 s on 16 vCPUs (AMD EPYC).", "a search for a step's saddles with the learned potential PET-MAD (94 atoms): 1,745 s on 16 vCPUs (AMD EPYC).", "rev-vdW-DF2 search for a saddle and its ends in our DFT code, with the learned potential PET-MAD choosing the steps, 2 runs (94 atoms): 549 to 575 s each on 16 vCPUs (AMD EPYC).", "rev-vdW-DF2 relaxation of a slab in our DFT code (84 atoms): 28 s on 16 vCPUs (AMD EPYC).", "rev-vdW-DF2 single point on a slab in our DFT code, with a search for lower electronic states, 3 runs (84 to 94 atoms): 16 to 312 s each on 16 vCPUs (AMD EPYC).", "r²SCAN+rVV10 single point on a slab in our DFT code, with a search for lower electronic states, 2 runs (84 to 94 atoms): 105 to 173 s each on 16 vCPUs (AMD EPYC).", "optB88-vdW single point on a slab in our DFT code, with a search for lower electronic states, 2 runs (84 to 94 atoms): 30 to 39 s each on 16 vCPUs (AMD EPYC).", "RPBE single point on a slab in our DFT code, with a search for lower electronic states, 2 runs (84 to 94 atoms): 25 to 65 s each on 16 vCPUs (AMD EPYC).", "searches for saddles and their ends with a learned potential, and not DFT (94 atoms): 31 s on one shared H100.", "rev-vdW-DF2 force constants of an adsorbate by finite differences in our DFT code, 2 runs (94 atoms): 477 to 546 s each on 16 vCPUs (AMD EPYC)."]}